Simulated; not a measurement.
{"series": "on several surfaces: Ta(NtBu)(NEt₂)₃ dissociates at its bond to NEt₂", "what_changes": "the surface", "about": "These values are gathered from the members' own records, and the series may have further members that aren't given here. A pair of members is compared in the methods that have both. The methods disagree on it if two put it in opposite orders, each by more than any stated margin, and it's otherwise too close to tell if one is within that margin. Signs are counted likewise. A percentage is null where the mean size is within the margin. Agreement between methods doesn't show that they're right.", "quantities": [{"quantity": "the adsorption energy, in eV", "methods_and_checks": ["Plane-wave PAW DFT on slabs in VASP 6.6.1, with no zero-point terms. A learned potential proposed the structures, r²SCAN+rVV10 converged them, and any other method is a single point on those. This sort of step missed our check against measurements. Against 2 measured activation energies of water's and methanol's sticking on Si(001), with zero-point terms added, r²SCAN+rVV10 was off by 0.45 eV on average (123% of their mean size), and too low in each. On the same structures the error was 0.27 eV (74%) in HSE06-D3(BJ), 0.33 eV (92%) in rev-vdW-DF2, 0.15 eV (40%) in RPBE. An apparent activation energy of sticking is only a rough measure of the saddle's energy from the gas. No precursor was checked. These checks, and any counts of repeated searches, are from calculations in our DFT code, another code. On our DFT code's structures for 81 cases, VASP's barriers and energies differed from that code's by a mean 0.016 eV in r²SCAN+rVV10 (1.4% of their mean size), by 0.009 eV or less in HSE06-D3(BJ) and RPBE (under 1%), and by 0.031 eV in rev-vdW-DF2 (3%). In the 38 quickest of 64 cases that were repeated whole, r²SCAN+rVV10's values differed by a median 0.013 eV (1%). But three of those searches ended with another path or site, and had values up to fourfold, or 1.5 eV, apart. RPBE has no dispersion term, so can put a state that dispersion binds, as it does a large adsorbed molecule, far too high. The methods' agreement is therefore also counted without it."], "members": [{"member": "bare Si(100), with buckled dimers (p(2×2))", "note": "Its own record lists a doubt. In its adsorbed state the surface is already a radical, so the gas has begun to react.", "r²SCAN+rVV10": -2.77, "HSE06-D3(BJ)": -2.98, "rev-vdW-DF2": -2.37, "RPBE": 1.07}, {"member": "bare α-Al₂O₃(0001)", "r²SCAN+rVV10": -4.2, "HSE06-D3(BJ)": -4.53, "rev-vdW-DF2": -3.77, "RPBE": -0.32}], "agreement": {"margin": 0.03, "all methods but RPBE": {"on_each_member's_sign": {"agree": 2, "disagree": 0}, "on_each_pair's_order": {"agree": 1, "disagree": 0}}, "all methods": {"on_each_member's_sign": {"agree": 1, "disagree": 1}, "on_each_pair's_order": {"agree": 1, "disagree": 0}}, "HSE06-D3(BJ) against r²SCAN+rVV10": {"on_each_member's_sign": {"agree": 2, "disagree": 0}, "on_each_pair's_order": {"agree": 1, "disagree": 0}, "mean_difference": -0.27, "mean_absolute_difference_as_percent_of_the_mean_size": 7.7, "mean_absolute_difference_in_changes_between_members_as_percent_of_their_mean_size": 8.4}, "rev-vdW-DF2 against r²SCAN+rVV10": {"on_each_member's_sign": {"agree": 2, "disagree": 0}, "on_each_pair's_order": {"agree": 1, "disagree": 0}, "mean_difference": 0.415, "mean_absolute_difference_as_percent_of_the_mean_size": 11.9, "mean_absolute_difference_in_changes_between_members_as_percent_of_their_mean_size": 2.1}, "RPBE against r²SCAN+rVV10": {"on_each_member's_sign": {"agree": 1, "disagree": 1}, "on_each_pair's_order": {"agree": 1, "disagree": 0}, "mean_difference": 3.86, "mean_absolute_difference_as_percent_of_the_mean_size": 110.8, "mean_absolute_difference_in_changes_between_members_as_percent_of_their_mean_size": 2.8}}}, {"quantity": "the reaction energy, in eV", "methods_and_checks": ["Plane-wave PAW DFT on slabs in VASP 6.6.1, with no zero-point terms. A learned potential proposed the structures, r²SCAN+rVV10 converged them, and any other method is a single point on those. This sort of step missed our check against measurements. Against 2 measured activation energies of water's and methanol's sticking on Si(001), with zero-point terms added, r²SCAN+rVV10 was off by 0.45 eV on average (123% of their mean size), and too low in each. On the same structures the error was 0.27 eV (74%) in HSE06-D3(BJ), 0.33 eV (92%) in rev-vdW-DF2, 0.15 eV (40%) in RPBE. An apparent activation energy of sticking is only a rough measure of the saddle's energy from the gas. No precursor was checked. These checks, and any counts of repeated searches, are from calculations in our DFT code, another code. On our DFT code's structures for 81 cases, VASP's barriers and energies differed from that code's by a mean 0.016 eV in r²SCAN+rVV10 (1.4% of their mean size), by 0.009 eV or less in HSE06-D3(BJ) and RPBE (under 1%), and by 0.031 eV in rev-vdW-DF2 (3%). In the 38 quickest of 64 cases that were repeated whole, r²SCAN+rVV10's values differed by a median 0.013 eV (1%). But three of those searches ended with another path or site, and had values up to fourfold, or 1.5 eV, apart. RPBE has no dispersion term, so can put a state that dispersion binds, as it does a large adsorbed molecule, far too high. The methods' agreement is therefore also counted without it."], "members": [{"member": "bare Si(100), with buckled dimers (p(2×2))", "note": "Its own record lists a doubt.", "r²SCAN+rVV10": -4.23, "HSE06-D3(BJ)": -4.56, "rev-vdW-DF2": -3.93, "RPBE": -0.68}, {"member": "bare α-Al₂O₃(0001)", "r²SCAN+rVV10": -4.75, "HSE06-D3(BJ)": -4.97, "rev-vdW-DF2": -4.3, "RPBE": -0.34}], "agreement": {"margin": 0.03, "all methods but RPBE": {"on_each_member's_sign": {"agree": 2, "disagree": 0}, "on_each_pair's_order": {"agree": 1, "disagree": 0}}, "all methods": {"on_each_member's_sign": {"agree": 2, "disagree": 0}, "on_each_pair's_order": {"agree": 0, "disagree": 1}}, "HSE06-D3(BJ) against r²SCAN+rVV10": {"on_each_member's_sign": {"agree": 2, "disagree": 0}, "on_each_pair's_order": {"agree": 1, "disagree": 0}, "mean_difference": -0.275, "mean_absolute_difference_as_percent_of_the_mean_size": 6.1, "mean_absolute_difference_in_changes_between_members_as_percent_of_their_mean_size": 21.2}, "rev-vdW-DF2 against r²SCAN+rVV10": {"on_each_member's_sign": {"agree": 2, "disagree": 0}, "on_each_pair's_order": {"agree": 1, "disagree": 0}, "mean_difference": 0.375, "mean_absolute_difference_as_percent_of_the_mean_size": 8.4, "mean_absolute_difference_in_changes_between_members_as_percent_of_their_mean_size": 28.8}, "RPBE against r²SCAN+rVV10": {"on_each_member's_sign": {"agree": 2, "disagree": 0}, "on_each_pair's_order": {"agree": 0, "disagree": 1}, "mean_difference": 3.98, "mean_absolute_difference_as_percent_of_the_mean_size": 88.6, "mean_absolute_difference_in_changes_between_members_as_percent_of_their_mean_size": 165.4}}}]}